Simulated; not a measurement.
{"formula": "Zr6Pd7Al16", "space_group": "Fm-3m", "property": "surface energy and work function", "of": {"face": "(1 1 0)", "terminations": ["half a plane of Al, with 2 Zr at 0.18 Å beneath it as cut", "half a plane of Al, with Zr2Pd3Al8 at 1.46 Å beneath it as cut"]}, "method": {"name": "r²SCAN on a slab", "program": "dft", "known_error": "In our r²SCAN tests, work functions were 0.2 eV too low on average and up to 0.7 (37 faces of 16 crystals), and five elements' mean surface energies within 21% of measurement; compounds' are untested."}, "notes": ["The surface stress is rough: in our test on one face of a metal, it went from 0.8 to 1.9 N/m with the mesh and the thickness.", "The cut leaves half of one plane on each side, and a face that ends in a whole plane can have very different values.", "The cut breaks 13.9 Pd–Al (2.52 to 2.71 Å), 13.9 Zr–Al (2.92 to 3.18 Å), 12.9 Al–Al (2.76 to 2.98 Å), 7.4 Zr–Pd (3.19 Å) and 5.5 Zr–Zr (3.28 Å) bonds per nm², for the two new faces together.", "The slab's two sides differ, so its energy and stress are their means, and any pair of numbers is in the order of the terminations.", "The slab is bare and stoichiometric. A learned potential (PET-OMat) chose its cut and starting positions, from which r²SCAN relaxed it, with its middle held. A reconstruction may have been missed, and no other thickness was tried."], "structure": {"cell": {"a": 12.369}, "sites": [["Zr", "24e", 0.3126, 0, 0], ["Pd", "4a", 0, 0, 0], ["Pd", "24d", 0, 0.25, 0.25], ["Al", "32f", 0.1203, 0.1203, 0.1203], ["Al", "32f", 0.3334, 0.3334, 0.3334]], "relaxed_in": "r²SCAN", "starting_structure": "a calculated one from the Materials Project", "slab": {"atoms": 87, "thickness_A": 13.1, "surface_cell": {"a": 8.75, "b": 12.37, "gamma": 90.0}}}, "values": {"mean_surface_energy_J_per_m2": 1.82, "work_function_eV": [4.08, 4.3], "mean_tensile_surface_stress_averaged_over_directions_N_per_m": 2.2, "outer_atoms_move_out_from_slab_middle_A": [{"Al": -0.01}, {"Al": -0.14}]}, "ground_state": {"method": "r²SCAN", "program": "dft", "energy_above_hull_meV_per_atom": 0, "magnetic_order": "none"}, "notes_on_the_results": {"notes": ["Another cut of this face gives 1.74 J/m², as the mean of its two sides."]}, "run_times": {"this_property": ["The learned potential PET-OMat, first guess at the structure, which DFT may not use (29 atoms): 8 s on 4 vCPUs (AMD EPYC).", "The learned potential PET-OMat, screening and relaxations of candidate slabs, 4 runs: from 39 s (at most 112 atoms, 1 face) to 3.0 min (at most 200 atoms, 3 faces) on 16 vCPUs, summing to 6.6 min.", "r²SCAN relaxation in a fixed cell, 2 runs (cell with vacuum): 59 s (58 atoms, 25 k-points, 5 steps) and 2.1 min (87 atoms, 15 k-points, 7 steps) on 16 vCPUs (AMD EPYC).", "r²SCAN single point, 2 runs (cell with vacuum): 4 s (58 atoms, 49 k-points) and 6 s (87 atoms, 35 k-points) on one H100 GPU.", "r²SCAN single point, 3 runs (29 atoms): from 3.7 min (525 k-points) to 4.1 min (490 k-points) on 4 vCPUs (Intel Xeon), summing to 12 min.", "r²SCAN relaxation in a fixed cell, 3 runs (cell with vacuum): from 47 s (58 atoms, 25 k-points, 5 steps) to 2.6 min (87 atoms, 15 k-points, 6 steps) on 16 vCPUs (AMD EPYC), summing to 4.3 min.", "r²SCAN single point, 3 runs (cell with vacuum): from 53 s (58 atoms, 49 k-points) to 2.6 min (87 atoms, 35 k-points) on 16 vCPUs, summing to 4.8 min.", "Together these used 5.8 vCPU-hours and 10 s of an H100.", "These runs were for 5 cuts of its faces together."]}}